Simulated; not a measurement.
{"formula": "MoO3", "space_group": "P2_1/c", "property": "shifts of the vibrations at Γ with pressure", "method": {"name": "harmonic modes at Γ, from force constants by perturbation theory in r²SCAN, in cells with 2% less and more volume, with the shape and atoms relaxed", "program": "The DFT code, with our own scripts for the modes and their slopes", "known_error": "In our tests on 14 insulators without moments, half of 62 measured slopes, all under 10 cm⁻¹ per GPa, were met within 0.4, and nine in ten within 1.1."}, "notes": ["A Grüneisen parameter is −d ln ν/d ln V, and a slope is that times the frequency over the bulk modulus, both at zero pressure and 0 K.", "In our tests, two codes' Grüneisen parameters differed by up to 0.15 for lines above 170 cm⁻¹, and mostly by up to 0.4 for those from 90 to 150, and none under 90 was compared. For a line near 90 cm⁻¹ that pressure softens fast, they were −5.9 and −4.4.", "Polar modes are taken at their transverse frequencies.", "The cell's angles change too, so the axes' changes needn't add up to the volume's.", "The remaining notes are on the crystal's structure and ground state.", "A crystal with this formula and space group has been made, but this one began from another, predicted structure, and needn't have the same arrangement of atoms.", "The gap in r²SCAN is typically 20 to 30% too narrow, by our tests."], "structure": {"cell": {"a": 5.53, "b": 5.484, "c": 7.183, "beta": 91.26}, "sites": [["Mo", "4e", 0.2437, 0.1665, 0.2411], ["O", "4e", 0.0238, 0.505, 0.2846], ["O", "4e", 0.2537, 0.1884, 0.5033], ["O", "4e", 0.4597, 0.5574, 0.7151]], "relaxed_in": "r²SCAN", "starting_structure": "a guess, made by putting other elements into another crystal's structure, and relaxing or resizing it with learned potentials"}, "values": {"highest_mode_slope_cm-1_per_GPa": -2.2, "highest_mode_gruneisen_parameter": -0.05, "least_gruneisen_parameter_of_modes_from_50_cm-1": null, "modes": [{"frequency_cm-1": 63, "symmetry": "Ag", "allowed_in": "Raman", "gruneisen_parameter": null, "slope_cm-1_per_GPa": null, "kinetic_energy_and_motion": "O 76%, Mo 24%"}, {"frequency_cm-1": 68, "symmetry": "Bg", "allowed_in": "Raman", "gruneisen_parameter": 9.6, "slope_cm-1_per_GPa": 25.8, "kinetic_energy_and_motion": "O 100%"}, {"frequency_cm-1": 76, "symmetry": "Au", "allowed_in": "infrared", "gruneisen_parameter": 12.1, "slope_cm-1_per_GPa": 36.6, "kinetic_energy_and_motion": "O 91%"}, {"frequency_cm-1": 85, "symmetry": "Ag", "allowed_in": "Raman", "gruneisen_parameter": 0.4, "slope_cm-1_per_GPa": 1.3, "kinetic_energy_and_motion": "Mo 84%, O 16%"}, {"frequency_cm-1": 96, "symmetry": "Bg", "allowed_in": "Raman", "gruneisen_parameter": 0.0, "slope_cm-1_per_GPa": 0.2, "kinetic_energy_and_motion": "Mo 65%, O 35%"}, {"frequency_cm-1": 128, "symmetry": "Ag", "allowed_in": "Raman", "gruneisen_parameter": 3.0, "slope_cm-1_per_GPa": 15.2, "kinetic_energy_and_motion": "O 56%, Mo 44%"}, {"frequency_cm-1": 148, "symmetry": "Bu", "allowed_in": "infrared", "gruneisen_parameter": -0.6, "slope_cm-1_per_GPa": -3.7, "kinetic_energy_and_motion": "O 61%, Mo 39%; stretches Mo–O"}, {"frequency_cm-1": 178, "symmetry": "Ag", "allowed_in": "Raman", "gruneisen_parameter": 3.49, "slope_cm-1_per_GPa": 24.7, "kinetic_energy_and_motion": "O 71%, Mo 29%"}, {"frequency_cm-1": 180, "symmetry": "Ag", "allowed_in": "Raman", "gruneisen_parameter": 0.68, "slope_cm-1_per_GPa": 4.9, "kinetic_energy_and_motion": "Mo 57%, O 43%"}, {"frequency_cm-1": 199, "symmetry": "Au", "allowed_in": "infrared", "gruneisen_parameter": 0.27, "slope_cm-1_per_GPa": 2.1, "kinetic_energy_and_motion": "Mo 70%, O 30%"}, {"frequency_cm-1": 214, "symmetry": "Bg", "allowed_in": "Raman", "gruneisen_parameter": 0.2, "slope_cm-1_per_GPa": 1.7, "kinetic_energy_and_motion": "Mo 71%, O 29%"}, {"frequency_cm-1": 228, "symmetry": "Bu", "allowed_in": "infrared", "gruneisen_parameter": 0.57, "slope_cm-1_per_GPa": 5.2, "kinetic_energy_and_motion": "O 96%"}, {"frequency_cm-1": 232, "symmetry": "Bg", "allowed_in": "Raman", "gruneisen_parameter": -0.98, "slope_cm-1_per_GPa": -9.0, "kinetic_energy_and_motion": "O 72%, Mo 28%"}, {"frequency_cm-1": 264, "symmetry": "Au", "allowed_in": "infrared", "gruneisen_parameter": -0.29, "slope_cm-1_per_GPa": -3.1, "kinetic_energy_and_motion": "O 88%"}, {"frequency_cm-1": 275, "symmetry": "Au", "allowed_in": "infrared", "gruneisen_parameter": 0.21, "slope_cm-1_per_GPa": 2.2, "kinetic_energy_and_motion": "O 83%, Mo 17%"}, {"frequency_cm-1": 277, "symmetry": "Bu", "allowed_in": "infrared", "gruneisen_parameter": 0.08, "slope_cm-1_per_GPa": 0.9, "kinetic_energy_and_motion": "O 70%, Mo 30%"}, {"frequency_cm-1": 295, "symmetry": "Bu", "allowed_in": "infrared", "gruneisen_parameter": -0.36, "slope_cm-1_per_GPa": -4.2, "kinetic_energy_and_motion": "O 80%, Mo 20%"}, {"frequency_cm-1": 296, "symmetry": "Bg", "allowed_in": "Raman", "gruneisen_parameter": 0.93, "slope_cm-1_per_GPa": 10.9, "kinetic_energy_and_motion": "O 72%, Mo 28%"}, {"frequency_cm-1": 296, "symmetry": "Ag", "allowed_in": "Raman", "gruneisen_parameter": 0.42, "slope_cm-1_per_GPa": 4.9, "kinetic_energy_and_motion": "O 94%"}, {"frequency_cm-1": 300, "symmetry": "Au", "allowed_in": "infrared", "gruneisen_parameter": -0.26, "slope_cm-1_per_GPa": -3.1, "kinetic_energy_and_motion": "O 98%"}, {"frequency_cm-1": 316, "symmetry": "Ag", "allowed_in": "Raman", "gruneisen_parameter": 0.14, "slope_cm-1_per_GPa": 1.7, "kinetic_energy_and_motion": "O 93%"}, {"frequency_cm-1": 329, "symmetry": "Au", "allowed_in": "infrared", "gruneisen_parameter": 0.64, "slope_cm-1_per_GPa": 8.4, "kinetic_energy_and_motion": "O 97%"}, {"frequency_cm-1": 335, "symmetry": "Bg", "allowed_in": "Raman", "gruneisen_parameter": 1.34, "slope_cm-1_per_GPa": 17.7, "kinetic_energy_and_motion": "O 95%"}, {"frequency_cm-1": 345, "symmetry": "Ag", "allowed_in": "Raman", "gruneisen_parameter": -0.05, "slope_cm-1_per_GPa": -0.7, "kinetic_energy_and_motion": "O 82%, Mo 18%"}, {"frequency_cm-1": 351, "symmetry": "Bu", "allowed_in": "infrared", "gruneisen_parameter": 0.3, "slope_cm-1_per_GPa": 4.2, "kinetic_energy_and_motion": "O 88%"}, {"frequency_cm-1": 358, "symmetry": "Au", "allowed_in": "infrared", "gruneisen_parameter": 0.03, "slope_cm-1_per_GPa": 0.4, "kinetic_energy_and_motion": "O 79%, Mo 21%"}, {"frequency_cm-1": 371, "symmetry": "Bu", "allowed_in": "infrared", "gruneisen_parameter": 1.01, "slope_cm-1_per_GPa": 14.8, "kinetic_energy_and_motion": "O 62%, Mo 38%"}, {"frequency_cm-1": 397, "symmetry": "Bg", "allowed_in": "Raman", "gruneisen_parameter": 0.02, "slope_cm-1_per_GPa": 0.4, "kinetic_energy_and_motion": "O 97%"}, {"frequency_cm-1": 410, "symmetry": "Bu", "allowed_in": "infrared", "gruneisen_parameter": 0.19, "slope_cm-1_per_GPa": 3.1, "kinetic_energy_and_motion": "O 94%"}, {"frequency_cm-1": 415, "symmetry": "Bg", "allowed_in": "Raman", "gruneisen_parameter": 0.07, "slope_cm-1_per_GPa": 1.2, "kinetic_energy_and_motion": "O 100%"}, {"frequency_cm-1": 429, "symmetry": "Ag", "allowed_in": "Raman", "gruneisen_parameter": 0.53, "slope_cm-1_per_GPa": 9.1, "kinetic_energy_and_motion": "O 98%"}, {"frequency_cm-1": 438, "symmetry": "Au", "allowed_in": "infrared", "gruneisen_parameter": 0.7, "slope_cm-1_per_GPa": 12.1, "kinetic_energy_and_motion": "Mo 72%, O 28%"}, {"frequency_cm-1": 487, "symmetry": "Bg", "allowed_in": "Raman", "gruneisen_parameter": 0.38, "slope_cm-1_per_GPa": 7.4, "kinetic_energy_and_motion": "Mo 67%, O 33%"}, {"frequency_cm-1": 494, "symmetry": "Ag", "allowed_in": "Raman", "gruneisen_parameter": 0.26, "slope_cm-1_per_GPa": 5.1, "kinetic_energy_and_motion": "O 99%; stretches Mo–O"}, {"frequency_cm-1": 547, "symmetry": "Bu", "allowed_in": "infrared", "gruneisen_parameter": 0.09, "slope_cm-1_per_GPa": 1.9, "kinetic_energy_and_motion": "O 100%; stretches Mo–O"}, {"frequency_cm-1": 755, "symmetry": "Bg", "allowed_in": "Raman", "gruneisen_parameter": -0.06, "slope_cm-1_per_GPa": -1.8, "kinetic_energy_and_motion": "O 85%, Mo 15%; stretches Mo–O"}, {"frequency_cm-1": 764, "symmetry": "Bg", "allowed_in": "Raman", "gruneisen_parameter": -0.09, "slope_cm-1_per_GPa": -2.7, "kinetic_energy_and_motion": "O 88%; stretches Mo–O"}, {"frequency_cm-1": 767, "symmetry": "Bu", "allowed_in": "infrared", "gruneisen_parameter": -0.11, "slope_cm-1_per_GPa": -3.3, "kinetic_energy_and_motion": "O 88%; stretches Mo–O"}, {"frequency_cm-1": 839, "symmetry": "Au", "allowed_in": "infrared", "gruneisen_parameter": -0.23, "slope_cm-1_per_GPa": -7.7, "kinetic_energy_and_motion": "O 90%; stretches Mo–O"}, {"frequency_cm-1": 856, "symmetry": "Ag", "allowed_in": "Raman", "gruneisen_parameter": -0.22, "slope_cm-1_per_GPa": -7.3, "kinetic_energy_and_motion": "O 91%; stretches Mo–O"}, {"frequency_cm-1": 905, "symmetry": "Au", "allowed_in": "infrared", "gruneisen_parameter": -0.07, "slope_cm-1_per_GPa": -2.6, "kinetic_energy_and_motion": "O 81%, Mo 19%; stretches Mo–O"}, {"frequency_cm-1": 910, "symmetry": "Ag", "allowed_in": "Raman", "gruneisen_parameter": -0.08, "slope_cm-1_per_GPa": -3.0, "kinetic_energy_and_motion": "O 80%, Mo 20%; stretches Mo–O"}, {"frequency_cm-1": 942, "symmetry": "Au", "allowed_in": "infrared", "gruneisen_parameter": -0.12, "slope_cm-1_per_GPa": -4.6, "kinetic_energy_and_motion": "O 100%; stretches Mo–O"}, {"frequency_cm-1": 1014, "symmetry": "Bu", "allowed_in": "infrared", "gruneisen_parameter": -0.03, "slope_cm-1_per_GPa": -1.3, "kinetic_energy_and_motion": "O 93%; stretches Mo–O"}, {"frequency_cm-1": 1031, "symmetry": "Bg", "allowed_in": "Raman", "gruneisen_parameter": -0.05, "slope_cm-1_per_GPa": -2.2, "kinetic_energy_and_motion": "O 97%; stretches Mo–O"}], "bulk_modulus_GPa": 25, "percent_change_of_axes_for_1_percent_of_volume": {"a": 0.29, "b": 0.51, "c": 0.2}}, "ground_state": {"method": "r²SCAN", "program": "dft", "energy_above_hull_meV_per_atom": 0, "magnetic_order": "none"}, "notes_on_the_results": {"notes": ["The line at 63 cm⁻¹ moves too unevenly on the two sides to have a single slope. Squeezing and stretching give Grüneisen parameters of 12.12 and 5.43. Any other figure for such a line is the mean of the two sides', and counts as no value.", "A separate calculation of its harmonic spectrum, by frozen waves, found no imaginary mode at its own wavevectors."]}, "run_times": {"this_property": ["r²SCAN relaxation in a fixed cell, 7 runs (16 atoms, 200 k-points): from 11 s (2 steps) to 23 s (6 steps) on 16 vCPUs (AMD EPYC), summing to 2.1 min.", "r²SCAN DFPT Γ-point phonons with their ground state, 3 runs (16 atoms, 72 k-points): 27 to 32 s each on 16 vCPUs (AMD EPYC), summing to 88 s.", "Together these used 57 vCPU-minutes."]}}